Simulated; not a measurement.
{"material": "amorphous W₇₀N₃₀", "nominal_atomic_percent": {"N": 30, "W": 70}, "how_its_cells_were_made": "The learned potential PET-MAD-S 1.6 cooled 6 melts of about 100 atoms (starting temperature 4200 to 4500 K) at 92 to 99 K/ps, with its pressure corrected to DFT's, to 45% of their starting temperature, and then to 300 K in a few ps. VASP, in r²SCAN at one k-point, without spin, then relaxed each glass's atoms and volume at 0 K. Springs keep nitrogen atoms from pairing while a cell is hot, so a real melt might lose that nitrogen as gas. So fast a quench leaves more disorder than a real glass has, and the composition may really crystallise or unmix.", "cell": "Number 1 of 6. One cell's values scatter about the glass's.", "atoms_in_the_cell": {"N": 30, "W": 70}, "structure": {"method": "A learned potential's quench, relaxed in r²SCAN by VASP.", "cubic_cell_side_angstrom": 11.085, "positions_angstrom": {"N": [[3.62, 5.33, 8.0], [2.86, 2.68, 8.76], [8.49, 7.12, 4.79], [8.42, 9.65, 4.82], [4.36, 0.1, 6.99], [8.33, 4.2, 0.9], [4.21, 7.29, 2.88], [4.91, 7.97, 0.43], [1.16, 10.13, 8.28], [7.78, 6.48, 2.43], [5.44, 2.05, 9.42], [9.4, 7.62, 7.53], [0.4, 6.12, 2.56], [9.09, 0.6, 0.69], [3.45, 3.61, 5.57], [1.44, 2.1, 3.15], [0.0, 2.2, 9.93], [5.17, 3.29, 2.6], [9.96, 8.45, 1.78], [6.94, 9.52, 7.11], [9.8, 3.34, 2.94], [2.91, 2.59, 0.79], [0.02, 7.94, 4.73], [5.71, 2.25, 6.24], [0.45, 3.94, 0.91], [8.75, 8.06, 10.39], [9.89, 10.69, 6.84], [4.54, 10.58, 9.85], [2.75, 5.91, 0.93], [4.71, 0.97, 3.57]], "W": [[10.79, 8.5, 11.04], [1.28, 11.03, 3.59], [4.01, 4.3, 1.16], [5.67, 10.15, 3.64], [10.23, 6.14, 4.22], [2.94, 7.1, 7.35], [0.69, 8.26, 2.64], [9.26, 3.85, 7.81], [5.63, 5.99, 10.8], [10.46, 1.65, 3.97], [3.06, 10.56, 8.41], [7.52, 8.09, 8.46], [10.19, 10.55, 2.0], [5.83, 1.41, 1.76], [0.65, 4.01, 3.01], [3.55, 0.01, 5.04], [0.84, 0.31, 6.57], [7.43, 10.48, 1.61], [0.78, 5.18, 8.46], [9.41, 1.55, 6.4], [3.15, 1.14, 2.21], [9.85, 6.49, 9.26], [6.75, 3.12, 10.77], [8.55, 8.55, 3.13], [6.06, 7.69, 2.25], [10.42, 9.23, 8.12], [8.08, 0.4, 4.02], [4.62, 10.06, 0.84], [3.35, 9.1, 3.0], [0.27, 7.12, 6.66], [6.3, 0.31, 6.2], [4.64, 3.93, 9.04], [6.79, 8.6, 10.88], [9.05, 1.79, 9.67], [4.64, 9.1, 6.59], [8.53, 6.03, 6.61], [2.52, 6.23, 3.0], [6.4, 4.23, 6.51], [0.66, 5.96, 0.37], [2.02, 8.59, 5.16], [1.86, 2.47, 5.16], [4.56, 7.04, 4.86], [2.27, 5.35, 5.46], [8.63, 2.25, 1.69], [2.91, 5.79, 9.9], [6.27, 2.53, 4.22], [8.89, 10.22, 10.36], [7.09, 5.68, 4.33], [1.75, 10.34, 0.87], [0.49, 0.19, 9.88], [6.97, 8.35, 5.46], [8.13, 10.91, 7.99], [5.48, 6.4, 7.79], [9.86, 4.04, 10.7], [8.64, 3.54, 4.63], [6.91, 2.25, 8.05], [3.67, 2.05, 7.06], [1.5, 8.21, 9.25], [8.12, 6.41, 0.45], [6.67, 4.53, 2.0], [4.4, 4.51, 4.05], [2.74, 7.95, 0.47], [0.84, 2.52, 7.88], [7.37, 5.06, 9.06], [1.64, 3.28, 10.47], [11.0, 4.26, 5.89], [6.35, 0.41, 10.29], [4.46, 8.42, 9.4], [3.7, 1.39, 10.38], [10.44, 9.83, 4.98]]}}, "density": {"method": "The volume that VASP's r²SCAN gave after the learned potential's quench.", "known_error": "Against 31 measured amorphous metals it was 3% high on average, and its root-mean-square error in a change was 9%.", "g_per_cm3": 16.2}, "resistivity": {"method": "Calculated by the Kubo–Greenwood formula, in r²SCAN without spin, by our plane-wave PAW DFT code, at 500 eV on a shifted 3×3×3 mesh. The formula's delta function is broadened to a half-width of 0.1 eV at 1/e of its height. The conductivity is averaged over the axes. The structure is VASP's relaxed one, with no thermal motion, so the temperature enters only by the Fermi function. Spin–orbit coupling, localisation beyond the cell, and a real sample's impurities, voids and surfaces are left out.", "known_error": "It narrowly missed our bar on 93 measured amorphous metals with under 40% of Mn, Fe and Co. It was about 10% low on average, and the root-mean-square error of the logarithm was 26% (32% among films), against 53% for one constant. By a split made afterwards, the 71 that are based on transition metals give 21% against 28%, with 83% of clearly different pairs in the right order, where our bar is 85%. All ten that measure over 300 µΩ cm came out at 0.4 to 0.7 of that. Only one of the 93 held nitrogen, and none was a boride or phosphide of an early transition metal.", "at_300_k_microohm_cm": 196.0, "at_other_broadenings_microohm_cm": {"0.05 eV": 190.0, "0.2 eV": 192.0, "0.4 eV": 176.0}, "notes_on_the_results": {"cautions": ["Among the checked alloys that were calculated at 100 to 200 µΩ cm, one constant did as well as this method (22%), so a small difference from another such alloy may not be real."]}}, "density_of_states": {"method": "Our sums over the same levels, in r²SCAN without spin, by our plane-wave PAW DFT code, each broadened by exp(−x²/s²) with s = 0.15 eV, and counting both spins.", "known_error": "It wasn't checked against measurements. A measured Sommerfeld coefficient is larger than the bare one, by the electrons' coupling to vibrations and spins.", "at_the_fermi_level_per_ev_and_atom": 0.49}, "run_times": ["r²SCAN ground state and Kubo–Greenwood sums in our DFT code (100 atoms): 167 s on 16 vCPUs (AMD EPYC)."]}